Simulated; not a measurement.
{"formula": "KAg2Cl3", "space_group": "Cmcm", "property": "Bader charges", "method": {"name": "r²SCAN+rVV10, with Bader's analysis of the density", "program": "our DFT code", "known_error": "In our tests on over 100 crystals, our DFT code's and VASP's mean charges of an element differed by 0.01 e in the median, and by about 0.3 e at most, in perchlorates, where our DFT code's match a calculation with all the electrons."}, "notes": ["Sites are numbered by element in the order of the structure's list, and are given only where an element's atoms differ by 0.05 e or more.", "A Bader charge is not an oxidation state: in a salt it's usually smaller, and in an alloy it also counts how the atoms share the space.", "Our own script averages the atoms' charges, and gives any maximum of the density on a bond between two like atoms of a non-metal or metalloid to those atoms.", "The remaining notes are on the crystal's structure and ground state.", "r²SCAN+rVV10 puts Cu's and Ag's filled d levels too high, so such a compound's gap is typically 1 to 2 eV too narrow, and can close."], "values": {"mean_charges_e": {"K": 0.85, "Ag": 0.58, "Cl": -0.67}, "charges_of_unlike_sites_e": {"Cl1": -0.71, "Cl2": -0.66}, "mean_basin_volumes_Å3": {"K": 21.4, "Ag": 22.9, "Cl": 30.7}}, "structure": {"cell": {"a": 12.824, "b": 8.761, "c": 5.927}, "sites": [["K", "4c", 0, 0.1632, 0.25], ["Ag", "8g", 0.1723, 0.6529, 0.25], ["Cl", "4c", 0, 0.8099, 0.25], ["Cl", "8g", 0.1888, 0.366, 0.25]], "relaxed_in": "r²SCAN+rVV10", "starting_structure": "a calculated one from the Alexandria database"}, "ground_state": {"method": "r²SCAN+rVV10", "program": "our DFT code", "energy_above_hull_meV_per_atom": 84, "magnetic_order": "none"}, "notes_on_the_results": {"notes": ["The basins leave out 4% of the cell, where the density is under 0.001 electrons per bohr³.", "The remaining notes are on the crystal's structure and ground state.", "The crystal's relaxation began in space group Cmc2_1 with 12 atoms in the primitive cell, and ended within 0.03 Å of the higher symmetry of space group Cmcm."]}, "run_times": {"this_property": ["Our DFT code, r²SCAN+rVV10 single point with Bader charges (12 atoms, 120 k-points): 53 s on 4 vCPUs (Intel Xeon)."]}}